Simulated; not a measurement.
{"formula": "Ca2InGa", "space_group": "Fm-3m", "property": "plasma frequency and Fermi velocity", "method": {"name": "r²SCAN", "program": "The DFT code and BoltzTraP2 26.3.1", "known_error": "In our tests on 28 metals, its plasma frequencies missed the measured ones by 13% in the median and were mostly too high, most of all in the magnets Fe and FeSn, at 1.7 and 2.6 times the measured."}, "notes": ["BoltzTraP2 interpolated the bands from 8112 irreducible k-points. The sums over the Fermi surface are at 300 K, without spin–orbit coupling. The plasma frequency is Drude's, unscreened. All electrons are taken to have one mean free path λ, which isn't calculated. Correlations that make electrons heavier are left out."], "structure": {"cell": {"a": 7.502}, "sites": [["Ca", "8c", 0.25, 0.25, 0.25], ["In", "4a", 0, 0, 0], ["Ga", "4b", 0.5, 0.5, 0.5]], "relaxed_in": "r²SCAN", "starting_structure": "a calculated one from the Alexandria database"}, "values": {"plasma_frequency_eV": 6.33, "rms_fermi_velocity_1e5_m_per_s": 9.66, "resistivity_times_mean_free_path_1e-16_ohm_m2": 12.2}, "ground_state": {"method": "r²SCAN", "program": "dft", "energy_above_hull_meV_per_atom": 50, "magnetic_order": "none"}, "notes_on_the_results": {"notes": ["On their own k-mesh, these sums have 0.43 states per eV and atom at the Fermi level."]}, "run_times": {"this_property": ["r²SCAN single point with band energies, 10 runs (4 atoms, 432 k-points): from 7 s (bands at 35 k-points) to 28 s (bands at 320 k-points) on 4 vCPUs (Intel Xeon), summing to 2.8 min.", "r²SCAN single point with band energies, 4 runs (4 atoms, 432 k-points): from 4 s (bands at 1,059 k-points) to 37 s (bands at 4,056 k-points) on 16 vCPUs, summing to 77 s.", "BoltzTraP2, band interpolation and Boltzmann transport, 6 runs (4 atoms): from 6 s (4 bands, 73 irreducible k-points) to 1.8 min (5 bands, 2,925 irreducible k-points) on 4 vCPUs (AMD EPYC), summing to 2.6 min.", "BoltzTraP2, band interpolation and Boltzmann transport (4 atoms, 5 bands, 8,112 irreducible k-points): 16 min on 32 vCPUs (AMD EPYC).", "Together these used 9.0 vCPU-hours."]}}